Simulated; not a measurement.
{"formula": "Be2SnSiAs4", "space_group": "I-4", "property": "point defect", "of": {"defect": "As vacancy"}, "method": {"name": "DD-RSH-CAM supercell at one k-point, with the atoms held where r²SCAN left them after a search in PBEsol, and corrected for its size", "program": "VASP 6.6.1, with our DFT code for the band gap and the permittivities, our DFT code for the step to the valence-band top, and pydefect 0.10.1 for the correction", "known_error": "Seven anion vacancies' levels were 0.2 eV from measured ones on average. Any check of this hybrid's levels against measurement, here or in the notes, used r²SCAN's step from the supercell's highest filled level to the valence-band top. None was repeated with the hybrid's own step, which is used here. That step is calculated in our DFT code, and is taken to be the same in VASP."}, "notes": ["Charges from +3 to −1 were calculated, in a supercell of 48 atoms whose images lie 10.2 Å apart. There, at one mean-value k-point, away from Γ, VASP relaxed twelve defect structures with PBEsol, and then, with r²SCAN, the best at each charge that the defect held. A relaxation stops, often at its first step in the second functional, once it is predicted to gain under 4 meV more in the first or 8 meV in the second, and that gain is counted. One that runs out of steps may have up to 50 meV left. The size correction (after Kumagai and Oba) uses a static permittivity of 12.0 to 12.1 by axis.", "The remaining notes are on the crystal's structure and ground state.", "With spin–orbit coupling a gap in r²SCAN is usually too narrow, so it needn't be nearer the real one than the gap without."], "values": {"host_band_gap_eV": 1.34, "stable_charges": [1, 0, -1], "transition_levels": [{"charges": "+1/0", "above_valence_band_eV": 0.43, "below_conduction_band_eV": 0.91}, {"charges": "0/-1", "above_valence_band_eV": 0.99, "below_conduction_band_eV": 0.34}]}, "structure": {"cell": {"a": 5.475, "c": 10.974}, "sites": [["Be", "2a", 0, 0, 0], ["Be", "2c", 0, 0.5, 0.25], ["Sn", "2b", 0, 0, 0.5], ["Si", "2d", 0, 0.5, 0.75], ["As", "8g", 0.2164, 0.23, 0.1322]], "relaxed_in": "r²SCAN", "starting_structure": "a calculated one from the Open Quantum Materials Database"}, "ground_state": {"method": "r²SCAN", "program": "our DFT code", "energy_above_hull_meV_per_atom": 14, "magnetic_order": "none"}, "notes_on_the_results": {"notes": ["VASP then ran DD-RSH-CAM on three of the defect's structures and on the perfect cell, with the atoms held. Those are the states that were stable in r²SCAN or might become so, and the hybrid hasn't tested any other charge. The valence-band top is the perfect cell's highest level, moved by DD-RSH-CAM's own step from its k-point to the true top, and the gap of 1.3 eV is DD-RSH-CAM's by our DFT code. These values leave out spin–orbit coupling, which narrows the ground state's gap by 0.10 eV. The step from the perfect cell's highest filled level to the valence-band top is 0.59 eV, by two DD-RSH-CAM runs in our DFT code on r²SCAN's structures: the perfect supercell at its one k-point, and the crystal's own cell on a k-mesh. Having only one k-point shifts that level, usually downwards through the exact exchange, and counting the step from it cancels that error. DD-RSH-CAM's share of exact exchange falls from 100% at short range to 9% at long range, which is the inverse of the crystal's electronic permittivity, and is half way between at 0.4 Å.", "As the Fermi level rises through the gap, the defect's charge goes from +1 to 0, then −1. (+1/0) lies 0.43 eV above the valence-band top and 0.91 eV below the conduction-band bottom. (0/−1) lies 0.99 eV above the valence-band top and 0.34 eV below the conduction-band bottom.", "Counting from the valence-band top, the study from r²SCAN's energies, in HSE06's gap of 1.3 eV, has (+1/0) at 0.38 eV; (0/−1) at 0.98 eV. That puts (+1/0) 0.94 eV and (0/−1) 0.33 eV below HSE06's conduction-band bottom.", "At a charge of +1, its 2 nearest Be (at first 2.26 to 2.29 Å away) move about 0.45 Å outwards, its nearest Si (at first 2.38 Å away) moves about 0.05 Å inwards, and its nearest Sn (at first 2.59 Å away) moves about 0.45 Å inwards. At a charge of 0, with one unpaired electron and 50% of the atoms' spin on one Si and one Sn, its 2 nearest Be (at first 2.26 to 2.29 Å away) move about 0.4 Å outwards, its nearest Si (at first 2.38 Å away) moves about 0.05 Å inwards, and its nearest Sn (at first 2.59 Å away) moves about 0.55 Å inwards. At a charge of −1, its 2 nearest Be (at first 2.26 to 2.29 Å away) move by up to 0.4 Å outwards, its nearest Si (at first 2.38 Å away) moves about 0.15 Å inwards, and its nearest Sn (at first 2.59 Å away) moves about 0.6 Å inwards.", "The remaining notes are on the crystal's structure and ground state.", "At its size, the gap in r²SCAN is typically 20 to 40% too narrow, by our tests, and can be under half the real one."]}, "run_times": {"this_property": ["Our DFT code, r²SCAN DFPT permittivity and Born charges with their ground state (8 atoms, 128 k-points, 432-point k-mesh for the density and further k-points of its own for the field's response): 50 s on 16 vCPUs (AMD EPYC).", "Our DFT code, RPA@r²SCAN dielectric matrix at one q-point with its ground state (8 atoms, 4 k-points, 686 empty bands, 150 eV screening cutoff): 10 s on 16 vCPUs (AMD EPYC).", "Our DFT code, DD-RSH-CAM single point (8 atoms, 5×5×5 k-mesh): 49 s on 16 vCPUs (AMD EPYC).", "Our DFT code, DD-RSH-CAM's screened stand-in single point with band energies (8 atoms, 5×5×5 k-mesh, bands at 4 k-points): 1.9 min on 16 vCPUs (AMD EPYC).", "Our DFT code, r²SCAN single point (8 atoms, 75 k-points): 7 s on 4 vCPUs (AMD EPYC).", "Our DFT code, HSE06 single point with band energies (8 atoms, 5×5×5 k-mesh, bands at 4 k-points): 92 s on 16 vCPUs (AMD EPYC).", "Our DFT code, r²SCAN single point with band energies (8 atoms, 128 k-points, bands at 4 k-points): 9 s on 4 vCPUs (AMD EPYC).", "Our DFT code, r²SCAN DFPT Γ-point phonons, permittivity and Born charges with their ground state (8 atoms, 128 k-points, 432-point k-mesh for the density and further k-points of its own for the field's response): 82 s on 16 vCPUs (AMD EPYC).", "pydefect, finite-size charge corrections, 13 runs: 2 to 3 s each on 4 vCPUs, summing to 30 s.", "Our DFT code, DD-RSH-CAM single point of the perfect supercell for the step to the valence-band top (48 atoms, 1 k-point): 26 s on 16 vCPUs (Intel Xeon).", "Our DFT code, DD-RSH-CAM single point with band edges for the step to the valence-band top (8 atoms, 125 k-points): 18 s on 16 vCPUs (Intel Xeon).", "Its runs, timed or not, include those on the perfect crystal, and the semilocal search for the defect's structures."]}}